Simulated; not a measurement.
{"formula": "Cs2AgCl2F2", "space_group": "Cmce", "property": "electric field gradients and quadrupole couplings", "method": {"name": "r²SCAN+rVV10", "program": "dft", "known_error": "In our tests on 74 crystals, none a known magnet or with a U, 83 quadrupole couplings lay typically 10% from the measured ones, but small ones can be far off, and in four salts with nearly degenerate d orbitals Fe's Mössbauer splittings were mostly 1.6 to 3 times too large."}, "notes": ["The gradients are for atoms at rest. Vzz is the tensor's principal value of largest size. A coupling is the size of eQVzz/h, for the isotope's tabulated quadrupole moment Q (Stone, IAEA, INDC(NDS)-0833, 2021).", "The gradients are those of the magnetic state, whose order, uneven filling of the orbitals or slight distortion can give a site a gradient or an asymmetry that the structure's symmetry forbids. Where it makes a site's atoms differ, the largest is given. An NQR line leaves out the hyperfine field of that order, which would split it.", "The remaining notes are on the crystal's structure and ground state.", "Without a U, the gap in r²SCAN+rVV10 of a compound with moments on an open d shell can be several times too narrow.", "r²SCAN+rVV10 can choose the wrong magnetic order, or give one to a crystal that really has none."], "caution": "The crystal's structure or ground state is in some doubt; see the notes after the results.", "structure": {"cell": {"a": 15.732, "b": 6.819, "c": 6.818}, "sites": [["Cs", "8d", 0.3772, 0, 0], ["Ag", "4a", 0, 0, 0], ["Cl", "8d", 0.1564, 0, 0], ["F", "8f", 0, 0.2192, 0.2192]], "relaxed_in": "r²SCAN+rVV10", "starting_structure": "a calculated one, made by putting other elements into a structure from the Materials Project or the Crystallography Open Database and relaxing it with the learned potential PET-OMat"}, "values": {"sites": {"Cs": {"Vzz_1e21_V_per_m2": 4.93, "asymmetry": 0.0, "isotope": "133Cs", "quadrupole_coupling_size_MHz": 0.409, "highest_NQR_line_MHz": 0.088}, "Ag": {"Vzz_1e21_V_per_m2": -4.88, "asymmetry": 0.32}, "Cl": {"Vzz_1e21_V_per_m2": 13.7, "asymmetry": 0.07, "Vzz_axis": "along a (towards a neighbouring Ag)", "isotope": "35Cl", "quadrupole_coupling_size_MHz": 27.1, "highest_NQR_line_MHz": 13.6}, "F": {"Vzz_1e21_V_per_m2": 12.6, "asymmetry": 0.13}}}, "ground_state": {"method": "r²SCAN+rVV10", "program": "dft", "energy_above_hull_meV_per_atom": 8, "magnetic_order": "ferromagnetic", "kind_of_order_is_decided_in_this_method": false}, "notes_on_the_results": {"notes": ["By Löwdin's projections, Cl's p orbital along the axis of Vzz holds 1.68 electrons, and the two across it 1.86 each on average. These counts move charge from anions to cations, so they compare only between sites with like neighbours, and to about 0.03 electron. In our tests an imbalance of under 0.2 electron followed the gradient poorly.", "The remaining notes are on the crystal's structure and ground state.", "The magnetic order is undecided, since the lowest states are too close to rank with confidence."]}, "run_times": {"this_property": ["r²SCAN+rVV10 single point with electric field gradients (14 atoms, 120 k-points, spin-polarised): 49 s on 16 vCPUs (Intel Xeon).", "r²SCAN+rVV10 single point (14 atoms, 120 k-points, spin-polarised): 41 s on 16 vCPUs (Intel Xeon).", "Together these used 24 vCPU-minutes."]}}